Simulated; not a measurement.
{"formula": "Sr2RhSnO6", "space_group": "P2_1/c", "property": "orbital make-up of the electronic states", "method": {"name": "r²SCAN, with Löwdin's projections of the states", "program": "our DFT code", "known_error": "In our tests on 61 crystals, our DFT code and VASP agreed within 0.05 eV on a centre and 1 point on a share nine times in ten, but another choice of orbitals often changes a share by 10 to 60% of itself, and typically moves a centre by 0.1 eV, or by 0.3 for an early metal's d and 0.7 for a metal's p."}, "notes": ["Our DFT code projects the states on free atoms' orbitals, made orthogonal by Löwdin's method, and our own script averages over energy, so counts and shares are approximate.", "A shell's centre is the mean energy of the middle 80% of its filled states, over all its element's atoms, and its marks are the means around their 10% and 90% points. Its count includes its share of the bonds, so a formally empty shell has one too.", "What a shell has below the lowest energy that is counted, as in the 2s bands of N, O and F, is left out, so its count can be short.", "Energies are from the valence-band top, and states are counted down to −12 eV, or −17 for Sn 5s. A shell may have gaps between its marks, so its centre is a mean and needn't be a level. Weight in a distant band can pull a mark far out, and the centre too.", "The shares of the highest filled and the lowest empty state are means over any states that are degenerate with them. Those within 0.3 eV can differ, since a flatter band nearby can outweigh that state.", "The rest of the states lies in shells that aren't named, such as most elements' outer s, or in no orbital, as between the atoms. Most metals' empty p shells aren't projected on, so their neighbours' counts and shares take in part of that weight.", "The empty d shell of Sr is projected on for the shares, and not for the counts.", "The d shell of Sr is wide enough to take in part of the neighbours' states, so its weight in the filled states can be too high.", "These states are calculated without spin–orbit coupling, which would split Sn 5p.", "The remaining notes are on the crystal's structure and ground state.", "The magnetic orders were compared without spin–orbit coupling, which is strong on Rh, and can change which is lowest.", "r²SCAN can choose the wrong magnetic order, or give one to a crystal that really has none."], "caution": "The crystal's structure or ground state is in some doubt; see the notes after the results.", "structure": {"cell": {"a": 5.66, "b": 5.637, "c": 9.79, "beta": 125.53}, "sites": [["Sr", "4e", 0.2453, 0.0278, 0.7499], ["Rh", "2a", 0, 0, 0], ["Sn", "2d", 0.5, 0, 0.5], ["O", "4e", 0.1787, 0.2189, 0.4692], ["O", "4e", 0.2484, 0.7153, 0.4642], ["O", "4e", 0.3097, 0.0087, 0.2461]], "relaxed_in": "r²SCAN", "starting_structure": "a calculated one from the Alexandria database"}, "values": {"filled_shells": {"Rh 4d": {"electrons_per_atom": 7.0, "centre_eV": -3.23, "lower_mark_eV": -6.0, "upper_mark_eV": -0.2}, "Sn 5s": {"electrons_per_atom": 0.6, "centre_eV": -7.72, "lower_mark_eV": -8.1, "upper_mark_eV": -4.4}, "Sn 5p": {"electrons_per_atom": 0.9, "centre_eV": -4.99, "lower_mark_eV": -6.2, "upper_mark_eV": -2.2}, "O 2p": {"electrons_per_atom": 5.1, "centre_eV": -3.01, "lower_mark_eV": -5.8, "upper_mark_eV": -1.2}}, "shares_within_0.3_eV_of_the_valence_band_top_percent": {"Rh 4d": 52, "O 2p": 42, "Sr 4d": 2, "Sn 5s": 1, "Sn 5p": 1, "the rest": 2}, "shares_within_0.3_eV_of_the_conduction_band_bottom_percent": {"Rh 4d": 55, "O 2p": 40, "Sr 4d": 2, "the rest": 2}, "shares_of_the_highest_filled_state_percent": {"Rh 4d": 50, "O 2p": 45, "Sr 4d": 2, "Sn 5s": 1, "the rest": 2}, "shares_of_the_lowest_empty_state_percent": {"Rh 4d": 57, "O 2p": 36, "Sr 4d": 2, "Sn 5s": 2, "the rest": 3}}, "ground_state": {"method": "r²SCAN", "program": "our DFT code", "energy_above_hull_meV_per_atom": 43, "magnetic_order": "antiferromagnetic"}, "notes_on_the_results": {"notes": ["The remaining notes are on the crystal's structure and ground state.", "The ground state's band edges weren't searched for again with spin–orbit coupling, so its gap with that may be too wide.", "Without a U, the gap in r²SCAN of a compound with moments on an open d shell can be several times too narrow."]}, "run_times": {"this_property": ["Our DFT code, r²SCAN single point with density of states, 2 runs (40 atoms, 80 k-points, 360-point k-mesh for the density of states, spin-polarised): 3.1 min each on 16 vCPUs (AMD EPYC).", "Of these, the runs added for the analysis of the shells (methods run: r²SCAN) used 50 vCPU-minutes.", "Of these, the runs added for the analysis of the band edges (methods run: r²SCAN) used 49 vCPU-minutes.", "A calculation may also rest on runs that weren't added for it."]}}